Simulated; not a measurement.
{"formula": "YCuZnAs2", "space_group": "P3m1", "property": "electronic permittivity and Born charges", "method": {"name": "HSE06 perturbation theory, with the ions held, on the structure from r²SCAN", "program": "dft", "known_error": "In our tests of HSE06 on 19 crystals without moments, the electronic permittivity was typically 2% from the measured one, and at worst 35% too low."}, "notes": ["The indices and the reflectance, at normal incidence, hold well below the gap and above the vibrations, and the polarisability is by Clausius and Mossotti's relation. A single permittivity is a mean over directions, and the single index and the reflectance follow from the mean electronic permittivity. The principal indices are listed lowest first, and the birefringence is their spread.", "Tensors have x along a and y in the plane of a and b, and a Born tensor is that of the atom at its site's listed position, with a row for each direction of the field. An element's sites are numbered in the structure's order.", "The structure's stability wasn't tested in HSE06."], "caution": "Some of these results are doubtful; see the notes after them.", "values": {"electronic_permittivity": 14.5, "refractive_index": 3.81, "principal_refractive_indices": [3.765, 3.765, 3.908], "birefringence": 0.143, "reflectance_below_the_gap": 0.342, "electronic_polarisability_Å3_per_formula_unit": 19.0, "electronic_permittivity_tensor": [[14.2, 0, 0], [0, 14.2, 0], [0, 0, 15.3]], "born_charges_e": [{"site": "Y", "mean": 4.09, "tensor": [[4.11, 0, 0], [0, 4.11, 0], [0, 0, 4.05]]}, {"site": "Cu", "mean": 0.62, "tensor": [[0.55, 0, 0], [0, 0.55, 0], [0, 0, 0.77]]}, {"site": "Zn", "mean": 2.22, "tensor": [[2.06, 0, 0], [0, 2.06, 0], [0, 0, 2.52]]}, {"site": "As1", "mean": -3.66, "tensor": [[-3.69, 0, 0], [0, -3.69, 0], [0, 0, -3.6]]}, {"site": "As2", "mean": -3.27, "tensor": [[-3.03, 0, 0], [0, -3.03, 0], [0, 0, -3.75]]}]}, "structure": {"cell": {"a": 4.092, "c": 6.717}, "sites": [["Y", "1a", 0, 0, 0], ["Cu", "1b", "1/3", "2/3", 0.3427], ["Zn", "1c", "2/3", "1/3", 0.6059], ["As", "1b", "1/3", "2/3", 0.731], ["As", "1c", "2/3", "1/3", 0.2377]], "relaxed_in": "r²SCAN", "starting_structure": "a calculated one from the Materials Project"}, "ground_state": {"method": "r²SCAN", "program": "dft", "energy_above_hull_meV_per_atom": 9, "magnetic_order": "none"}, "notes_on_the_results": {"notes": ["Those differ slightly, which adds to the error of any difference between the runs, and can by itself fail a check.", "The field's first k-mesh was too coarse, so HSE06's response is from a finer one.", "Where the gap without exact exchange is narrow or closed, as it is here, HSE06's electronic permittivity can be far off.", "The remaining notes are on the crystal's structure and ground state.", "In r²SCAN, a gap as narrow as this crystal's is often half the real one, or less."]}, "run_times": {"this_property": ["HSE06 single point (5 atoms, 108 k-points): 17 s on 16 vCPUs (AMD EPYC).", "HSE06 DFPT permittivity and Born charges with their ground state (5 atoms, 108 k-points): 10 min on 16 vCPUs (AMD EPYC).", "r²SCAN DFPT permittivity and Born charges with their ground state (5 atoms, 108 k-points): 81 s on 4 vCPUs (AMD EPYC).", "r²SCAN DFPT permittivity and Born charges with their ground state (5 atoms, 450 k-points, 1,536-point k-mesh for the density and further k-points of its own for the field's response): 94 s on 16 vCPUs (AMD EPYC).", "HSE06 DFPT permittivity and Born charges with their ground state (5 atoms, 450 k-points, further k-points of its own for the field's response): 3.1 min on 32 vCPUs (AMD EPYC).", "Together these used 4.9 vCPU-hours."]}}